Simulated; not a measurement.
{"formula": "Hf4InSiC2", "space_group": "P-6m2", "property": "optical response and colour of a metal", "method": {"name": "r²SCAN", "program": "dft", "known_error": "In our tests on 21 metals, its reflectance near 633 nm missed the measured one by 4 percentage points in the median, but by 19 to 28 in copper, TiN and AuAl₂, and in an earlier test by 38 in VN."}, "notes": ["The spectrum is that of independent particles, without local fields or spin–orbit coupling. The free electrons' damping isn't calculated, but taken as 0.1 eV. The transitions between bands are smeared by 0.1 eV, and their lifetimes, which would smooth peaks and dips, are left out.", "A reflectance is a flat surface's at normal incidence, and the colour is that of its mirror reflection in daylight. They and ε are means over polarisations. The film is free-standing and has that mean ε, and the sunlight is AM1.5G. The sphere is far smaller than the wavelength, and a value for a range is a mean over photon energy.", "The lowest plasmon is taken as the first energy at which ε₁ rises through zero with an ε₂ under 2, or under 5 if that zero is sharp. The strongest peak of energy loss can lie far higher. Over 8 eV ε₁ often grazes zero, so the plasmon can be many eV wide, and another zero could have counted. Its energy hasn't been tested against measurement."], "structure": {"cell": {"a": 3.295, "c": 14.054}, "sites": [["Hf", "2g", 0, 0, 0.3528], ["Hf", "2h", "1/3", "2/3", 0.1761], ["In", "1a", 0, 0, 0], ["Si", "1d", "1/3", "2/3", 0.5], ["C", "2i", "2/3", "1/3", 0.2625]], "relaxed_in": "r²SCAN", "starting_structure": "a calculated one from the Open Quantum Materials Database"}, "values": {"unscreened_plasma_energy_of_free_electrons_eV": 3.97, "least_unscreened_plasma_energy_over_polarisations_eV": 3.02, "polarisation_of_plasmon_and_onset": "across c", "lowest_plasmon_eV": 17.37, "interband_onset_eV": null, "reflectance_percent": {"450 nm": 45, "550 nm": 50, "633 nm": 56, "650 nm": 56}, "permittivity_at_633_nm": {"ε1": -1.9, "ε2": 20}, "interband_ε2": {"0.5 eV": 42, "0.75 eV": 29, "1 eV": 29, "1.25 eV": 27, "1.5 eV": 24, "2 eV": 19, "3 eV": 12, "5 eV": 8.5}, "plasmonic_quality_−ε1/ε2_at_633_nm": 0.1, "colour_CIELAB": {"L*": 76, "a*": 2, "b*": 6, "C*": 6}, "sunlight_absorbed_by_an_opaque_piece_percent": 46, "daylight_through_a_10_nm_film_percent": 29, "width_of_hyperbolic_range_eV": 0.0, "absorption_of_a_small_sphere_in_water_um2_per_um3": {"400 to 700 nm": 16, "700 to 1350 nm": 5.4}, "mean_interband_ε2_from_800_to_2500_nm": 29}, "ground_state": {"method": "r²SCAN", "program": "dft", "energy_above_hull_meV_per_atom": 90, "magnetic_order": "none"}, "notes_on_the_results": {"notes": ["The free electrons' plasma energy is 3.97 eV (4.4 across c and 3.0 along c). The plasmon is given for light polarised across c, where the crystal conducts best. That polarisation's ε₁ first rises through zero at 0.91 eV, but with an ε₂ of 31 that is too damped to count as a plasmon. The lowest zero that is sharp, or has little loss, is the plasmon at 17.37 eV.", "Up to 8 eV, the mean ε₂ of the transitions between bands has a local peak of 43 at 0.5 eV. For light polarised across c, the ε₂ of the transitions between bands is already over 1 at 0.3 eV, the lowest energy that is looked at, so no onset is given. A clear window, in which it stays under 1 just above the plasmon, is looked for only where the plasmon lies under 5 eV.", "At 633 nm, by axis, ε is −7.1 + 22i across c and 8.4 + 16i along c. Depending on the polarisation, it reflects 62% across c and 45% along c, a contrast of 17 points.", "The absorption of a small sphere of it in water has no strong, clear peak between 0.5 and 5 eV, but rises to 60 μm² per μm³ by 5 eV. The sphere's plasmon needs ε₁ near −3.5 and a small ε₂.", "From 5.16 eV to 6.42 eV, ε₁ is negative for one polarisation and positive for another, and that is the widest of several such stretches. But to count as hyperbolic it has to be larger in size than ε₂ in both, and no such range is 0.05 eV wide. Within that stretch it comes nearest at 6.22 eV, where ε is −0.92 + 6.1i across c and 1.3 + 8.7i along c."]}, "run_times": {"this_property": ["r²SCAN single point with independent-particle optics (8 atoms, 507 k-points, 126 bands, k·p interpolation between the k-points): 2.0 min on 4 vCPUs (Intel Xeon)."]}}